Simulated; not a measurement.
{"formula": "C16H13ClINO", "space_group": "P-1", "property": "refractive index and optical absorption", "method": {"name": "r²SCAN+rVV10 by independent particles, moved to HSE06's gap, without excitons, local fields, phonons or spin–orbit coupling", "program": "dft", "known_error": "In our tests on three crystals of molecules or rare-gas atoms the refractive index was 6 to 9% too high, partly because their relaxed cells are denser than the measured ones."}, "notes": ["Local fields, which are strong in a molecule or a molecular ion, would lower the index most along its bonds, and can halve the birefringence, though they hardly changed a carbonate's. If p, d or f levels of I form a band edge, spin–orbit coupling mixes them, which can brighten a weak or forbidden transition, though not one that parity forbids, and can shrink the spread between polarisations.", "The onsets rest on HSE06's gap, which is too narrow in such crystals, and leave out excitons, which lower a real edge and so take back much of that error, or reverse it. In our two tests, that gap lay 0.3 and 0.4 eV above the measured edge of absorption.", "Coordinates of k are in the reciprocal axes of the conventional cell.", "The remaining notes are on the crystal's structure and ground state.", "In a crystal of molecules, the gap in r²SCAN+rVV10 was typically 35 to 45% narrower than by G₀W₀ in our tests."], "values": {"refractive_index_at_long_wavelengths": 1.86, "electronic_permittivity": 3.46, "refractive_index_at_589_nm": 1.93, "refractive_index_at_589_nm_by_polarisation": {"at 40° from a": 1.77, "at 19° from c": 2.0, "at 16° from b": 2.03}, "birefringence_at_long_wavelengths": 0.218, "birefringence_at_589_nm": 0.255, "abbe_number": 15, "onset_of_direct_absorption_at_1_per_μm_eV": 3.75, "onset_above_band_gap_eV": 0.07, "onset_of_direct_absorption_at_10_per_μm_eV": 3.82, "direct_absorption_at_589_nm_per_μm": 0, "efficiency_of_an_ideal_solar_cell_0.5_μm_thick_by_direct_absorption_percent": 0.4}, "structure": {"cell": {"a": 8.672, "b": 10.072, "c": 9.941, "alpha": 77.36, "beta": 66, "gamma": 65.69}, "sites": [["C", "2i", -0.0141, 0.3619, 0.446], ["C", "2i", 0.094, 0.829, 0.3104], ["C", "2i", 0.0848, 0.1405, 0.5921], ["C", "2i", 0.122, 0.2342, 0.4675], ["C", "2i", 0.1885, 0.6056, 0.4499], ["C", "2i", 0.1873, 0.5736, 0.9114], ["C", "2i", 0.2319, 0.7013, 0.3294], ["C", "2i", 0.2165, 0.4485, 0.8537], ["C", "2i", 0.2406, 0.5625, 0.0292], ["C", "2i", 0.2621, 0.1637, 0.7621], ["C", "2i", 0.2734, 0.8812, 0.56], ["C", "2i", 0.3011, 0.3098, 0.9113], ["C", "2i", 0.3228, 0.4257, 0.0891], ["C", "2i", 0.3215, 0.0227, 0.7004], ["C", "2i", 0.341, 0.177, 0.8478], ["C", "2i", 0.3539, 0.3001, 0.0303], ["H", "2i", 0.0173, 0.4366, 0.3517], ["H", "2i", 0.1236, 0.6801, 0.8645], ["H", "2i", 0.154, 0.256, 0.7374], ["H", "2i", 0.1494, 0.873, 0.5655], ["H", "2i", 0.178, 0.4576, 0.7605], ["H", "2i", 0.2208, 0.6608, 0.0718], ["H", "2i", 0.2607, 0.2074, 0.3907], ["H", "2i", 0.3697, 0.6747, 0.2516], ["H", "2i", 0.3658, 0.8767, 0.445], ["H", "2i", 0.3672, 0.4157, 0.1796], ["H", "2i", 0.3372, 0.7913, 0.6263], ["H", "2i", 0.4205, 0.1943, 0.0768], ["H", "2i", 0.4465, 0.0796, 0.8709], ["O", "2i", 0.4469, 0.914, 0.7204], ["N", "2i", 0.228, 0.0175, 0.6198], ["I", "2i", 0.1539, 0.9743, 0.1285], ["Cl", "2i", 0.3563, 0.4399, 0.4653]], "relaxed_in": "r²SCAN+rVV10", "starting_structure": "a measured one from the Crystallography Open Database"}, "ground_state": {"method": "r²SCAN+rVV10", "program": "dft", "energy_above_hull_meV_per_atom": 250, "magnetic_order": "none"}, "notes_on_the_results": {"notes": ["Every transition is moved up by 0.74 eV, which makes the least direct gap 3.74 eV, as in HSE06. The band gap in HSE06 is 3.67 eV, and without phonons nothing is absorbed between the two.", "The transition across r²SCAN+rVV10's least direct gap, at a point near k = (0.23, 0.57, 0.41), is weak: its Kane energy 2|p|²/m is 0.14 eV, as a mean over polarisations. The first transition at that point whose mean Kane energy is 1 eV or more lies 0.26 eV higher. But absorption is strong just above that gap, so the transition across the least direct gap doesn't describe the edge.", "Some polarisation reaches 1 per μm at 3.74 eV, and at 4.05 eV all of them do, a spread of 0.30 eV. The first polarisation lies at 37° from c and the last at 46° from a, 81° apart.", "Up to 11 eV, the mean ε₂, smoothed by 0.1 eV, has 5 peaks, of which the lowest in energy and the most prominent are 4.7 at 4.0 eV, 3.6 at 5.7 eV, 2.4 at 6.8 eV and 2.2 at 8.2 eV.", "The remaining notes are on the crystal's structure and ground state.", "Its volume ends 9% smaller than in the measured structure from which it began. The calculation leaves out thermal and zero-point expansion."]}, "run_times": {"this_property": ["HSE06 single point with band energies (66 atoms, 12 k-points, bands at 8 k-points): 72 s on 32 vCPUs (Intel Xeon).", "r²SCAN+rVV10 single point with independent-particle optics (66 atoms, 36 k-points, 280 bands, k·p interpolation between the k-points): 3.6 min on 16 vCPUs (Intel Xeon).", "r²SCAN+rVV10 single point with independent-particle optics (66 atoms, 36 k-points, 1 k-point for the optics, 95 empty bands): 48 s on 16 vCPUs (AMD EPYC).", "Together these used 1.8 vCPU-hours."]}}